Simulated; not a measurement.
{"formula": "NaWO3", "space_group": "Pm-3m", "property": "magnetic ground state among collinear orders", "method": {"name": "r²SCAN", "program": "dft", "known_error": "On oxides and halides that come out as metals without a U in our tests, it told rightly whether a magnet has a net moment or is an antiferromagnet in 25 of 44, and gave moments to 32 of 38 that have no magnetic order. Its competing phases and elements may have used any of our builds. Put on one zero, their energies agreed within 0.13 meV per atom in nine of ten, but about one magnetic run in fifty ended in another state."}, "notes": ["The values leave out spin–orbit coupling."], "caution": "Some of these results are doubtful; see the notes after them.", "values": {"magnetic_order": "none", "kind_of_order_is_decided_in_this_method": true, "net_moment_μB_per_formula_unit": 0.0, "list_of_orders": [{"order": "parallel spins", "energy_meV_per_magnetic_atom": -9.0}, {"order": "no moments", "energy_meV_per_magnetic_atom": 0}]}, "structure": {"cell": {"a": 3.876}, "sites": [["Na", "1a", 0, 0, 0], ["W", "1b", 0.5, 0.5, 0.5], ["O", "3c", 0, 0.5, 0.5]], "relaxed_in": "r²SCAN", "starting_structure": "a calculated one from the Materials Project"}, "ground_state": {"method": "r²SCAN", "program": "dft", "energy_above_hull_meV_per_atom": 4}, "notes_on_the_results": {"notes": ["By their coarse meshes of k-points, the list's energies can be several meV off.", "In r²SCAN+U the crystal comes out antiferromagnetic instead.", "This is the lowest state found from five collinear starts. The list's distances and energies, per W, are from rougher runs with fewer k-points, on the structure relaxed from parallel spins. With the full k-points, and relaxed only where that promised a gain, none of them keeps its moments."]}}